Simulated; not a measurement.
{"formula": "Be4Te3Se", "space_group": "P-4m2", "property": "Raman spectrum", "method": {"name": "harmonic modes at Γ, from force constants, Born charges and Raman tensors by perturbation theory in r²SCAN, with Placzek's formula for a powder's areas at 532 nm and 300 K, off resonance", "program": "The DFT code, with our own scripts for the modes, their symmetries and their areas", "known_error": "In our tests on 40 insulators, half of 110 measured Raman lines were met within 1.4%, and nine in ten within 7%; the line of largest area was the one that is measured strongest in 8 of 10 crystals (whose spectra we took from memory), and no efficiency was set against a measured one."}, "notes": ["Strongest means of largest area. Widths aren't calculated, and a narrow line may stand taller.", "Only a few kinds of bond are examined in naming a mode's motion, so it may also stretch others.", "Polar modes are given at their transverse frequencies, with only the Raman area that is scattered within about 15 cm⁻¹ of those. Their longitudinal and oblique waves scatter at other frequencies, and are left out of the lines, the total and the shares.", "Stability away from Γ wasn't calculated.", "The values leave out spin–orbit coupling.", "The remaining notes are on the crystal's structure and ground state.", "The gap in r²SCAN is typically 20 to 30% too narrow, by our tests.", "With spin–orbit coupling a gap in r²SCAN is usually too narrow, so it needn't be nearer the real one than the gap without."], "caution": "Some of these results are doubtful; see the notes after them.", "structure": {"cell": {"a": 3.92, "c": 11.049}, "sites": [["Be", "2g", 0, 0.5, 0.13], ["Be", "2g", 0, 0.5, 0.6103], ["Te", "1a", 0, 0, 0], ["Te", "2f", 0.5, 0.5, 0.2595], ["Se", "1d", 0, 0, 0.5]], "relaxed_in": "r²SCAN", "starting_structure": "a calculated one, made by putting other elements into a structure from the Materials Project or the Crystallography Open Database and relaxing it with the learned potential PET-OMat"}, "values": {"lines_allowed_by_symmetry": 14, "strongest_line_cm-1": 470, "strongest_line_percent_of_area": 49, "strongest_line_efficiency_1e-9_per_cm_per_sr": 360, "total_efficiency_1e-9_per_cm_per_sr": 730, "lines": [{"frequency_cm-1": 80, "symmetry": "E", "area_percent_of_strongest": "<1", "kinetic_energy_and_motion": "Te 94%"}, {"frequency_cm-1": 86, "symmetry": "E", "area_percent_of_strongest": "<1", "kinetic_energy_and_motion": "Te 77%, Se 17%"}, {"frequency_cm-1": 118, "symmetry": "E", "area_percent_of_strongest": "<1", "kinetic_energy_and_motion": "Se 57%, Te 36%"}, {"frequency_cm-1": 119, "symmetry": "A1", "area_percent_of_strongest": 3, "kinetic_energy_and_motion": "Te 97%"}, {"frequency_cm-1": 130, "symmetry": "B2", "area_percent_of_strongest": "<1", "kinetic_energy_and_motion": "Te 64%, Se 33%"}, {"frequency_cm-1": 177, "symmetry": "B2", "area_percent_of_strongest": "<1", "kinetic_energy_and_motion": "Te 53%, Se 47%"}, {"frequency_cm-1": 370, "symmetry": "E", "area_percent_of_strongest": 15, "kinetic_energy_and_motion": "Be 91%; stretches Be–Se"}, {"frequency_cm-1": 435, "symmetry": "E", "area_percent_of_strongest": "<1", "kinetic_energy_and_motion": "Be 95%; stretches Be–Te"}, {"frequency_cm-1": 450, "symmetry": "E", "area_percent_of_strongest": 2, "kinetic_energy_and_motion": "Be 94%; stretches Be–Te"}, {"frequency_cm-1": 463, "symmetry": "B2", "area_percent_of_strongest": 51, "kinetic_energy_and_motion": "Be 92%; stretches Be–Te"}, {"frequency_cm-1": 470, "symmetry": "E", "area_percent_of_strongest": 100, "kinetic_energy_and_motion": "Be 94%; stretches Be–Te"}, {"frequency_cm-1": 527, "symmetry": "A1", "area_percent_of_strongest": 22, "kinetic_energy_and_motion": "Be 97%; stretches Be–Te"}, {"frequency_cm-1": 531, "symmetry": "B2", "area_percent_of_strongest": 3, "kinetic_energy_and_motion": "Be 96%; stretches Be–Te"}, {"frequency_cm-1": 552, "symmetry": "A1", "area_percent_of_strongest": 6, "kinetic_energy_and_motion": "Be 100%; stretches Be–Te"}], "optical_modes_by_where_symmetry_allows_them": {"Raman": "3A1", "Raman and infrared": "4B2 + 7E"}, "mean_electronic_permittivity": 6.6}, "ground_state": {"method": "r²SCAN", "program": "dft", "energy_above_hull_meV_per_atom": 28, "magnetic_order": "none"}, "notes_on_the_results": {"notes": ["With a least direct gap of only 2.31 eV in r²SCAN, the Raman strengths are rough, and in our test a gap of 1.2 eV gave ZnO the wrong strongest line. They grow fast as a gap narrows, so any error in the gap shows in them, and a laser of 2.33 eV that is near the real gap, or above it, gives other strengths, by resonance."]}, "run_times": {"this_property": ["r²SCAN DFPT Γ-point phonons, permittivity and Born charges with their ground state (8 atoms, 100 k-points, further k-points of its own for the field's response): 30 s on 16 vCPUs (AMD EPYC).", "r²SCAN DFPT Raman tensors and χ⁽²⁾ with their ground state (8 atoms, 72 k-points, 400-point k-mesh for the density and further k-points of its own for the field's response): 66 s on 16 vCPUs (AMD EPYC).", "Together these used 26 vCPU-minutes."]}}